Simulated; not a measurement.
{"material": "amorphous SiO₂/largely crystalline HfO₂ with an oxide layer of 75% B and 25% Zr", "family": "dipole layers between amorphous silica and largely crystalline hafnia", "design": {"dopant": "B", "codopant": "Zr", "share": 25}, "added_cations_1e14_per_cm2": {"B": 5.44, "Zr": 1.81}, "method": "Learned potentials made this structure. NEP89 quenched the two films, and PET-MAD relaxed them, and then, with every mass set to 25 u, melted the middle of the stack at 5000 K, held it at 3200 K for 4.5 ps, cooled it to 1400 K in 9 ps and then to 100 K, and relaxed it. r²SCAN at 500 eV (PAW, Γ point, dipole correction) then relaxed it for up to 12 steps, towards 0.12 eV/Å. Atoms tagged 0 stayed where the potentials put them, and those tagged 2 moved as one body. The undoped stacks' and crystalline oxides' values were calculated beforehand in the DFT code, with the same PAW files. A threshold shift is the vacuum step of a blank, which is the same stack with a layer of HfO₂, less this stack's.", "check_against_measurements": "This method missed its check: for six elements, differences between mean shifts were 0.32 V off, where 0.25 was allowed and predicting no change gives 0.44. That supports a large change's direction, and not its size. The other quantities are unchecked. No measured shift was compared for B. No measured shift was compared for Zr.", "limits": "There is no silicon channel, gate metal or fixed charge, and the layer was put at the interface by hand. The potentials have no explicit long-range electrostatics. PET-MAD's energies favour large dipoles more than r²SCAN's do, so it probably exaggerates differences between layers. The slab's free faces can set its gap. The melt's height is fixed by an assumed volume for each oxide, which the added thickness mostly repeats.", "note": "This is one small glass. Its step scatters from glass to glass by 0.6 to 1.2 V, depending on the layer, so only the mean of many is a prediction. A state's shares are as the DFT code divides it among the atoms, and another division would give other shares.", "zero_of_the_shifts": "The blank only adds HfO₂ to HfO₂, which should shift nothing, yet its vacuum step lies 0.26 ± 0.05 V from that of the stack with no layer, for an unknown cause. So the zero of these shifts is unsure by about that much, and those from the blank were mostly more negative than the measured ones. This layer's mean shift is negative from the blank and positive from the stack with no layer, so the calculation doesn't show which way it moves a threshold.", "threshold_shift_of_all_cells_V": {"mean": -0.006, "standard_error": 0.083, "cells": 126, "mean_from_the_stack_with_no_layer": 0.252}, "r2SCAN": {"vacuum_step_hafnia_less_silica_eV": 0.837, "slab_gap_eV": 4.245, "highest_filled_state_shares": {"Si": 0.01, "O": 0.95, "Hf": 0.04, "B": 0.0, "Zr": 0.0}, "lowest_empty_state_shares": {"Si": 0.27, "O": 0.7, "Hf": 0.02, "B": 0.01, "Zr": 0.01}, "threshold_shift_V": -1.233, "largest_force_left_eV_per_angstrom": 0.117, "dopants": {"B": {"effective_coordination_number": 2.94, "oxygen_bond_angstrom": 1.366, "share_of_its_oxygens_on_Si": 0.35, "share_of_its_oxygens_on_Hf": 0.59}, "Zr": {"effective_coordination_number": 4.08, "oxygen_bond_angstrom": 1.987, "share_of_its_oxygens_on_Si": 0.56, "share_of_its_oxygens_on_Hf": 0.33}}, "Si_O_Si_bridges": 39, "oxygens_on_one_Si": 17, "O_O_bonds": 0}, "structure_from_the_learned_potentials": {"cell_angstrom": [10.5, 10.5, 30.0], "elements": "Si O O Si Si Si Si O O Si Si O Si O O O O O O Si O O Si O O O O Si O Si O Si O O O O O O Si O O O Si O Si O Si Si O Si O Si Si O O Si O O O O O O O Si O Si O O O O O O O O O O Hf O O O O O O Hf Hf O Hf Hf Hf Hf O Hf O O Hf Hf Hf O O O O O O Hf Hf O O O O O O O Hf O O Hf O O O O O Hf O Hf O O O O O O O Hf O Hf O Hf Hf O O O Hf O Hf Hf O O O O O O O O B B B O O O O Zr B O B B Zr", "tags": "111001111100101010001101100110101000101010111000011100101001101101110101111211211211111112111211211121221121112122111221211122121221121121112211111111111111111111111", "positions_angstrom": [[10.242, 6.032, 15.332], [3.327, 5.656, 9.851], [3.01, 8.57, 15.144], [3.596, 3.694, 6.718], [5.059, 10.08, 8.538], [6.319, 2.621, 12.339], [3.698, 6.317, 11.272], [9.717, 2.101, 13.969], [8.149, 10.161, 11.605], [10.326, 0.652, 13.866], [6.963, 6.134, 8.305], [6.933, 4.547, 8.596], [9.719, 9.903, 11.285], [4.485, 0.013, 5.327], [2.632, 3.222, 13.495], [4.47, 0.942, 7.841], [0.738, 4.241, 11.671], [0.477, 1.61, 7.985], [4.698, 9.013, 7.39], [1.615, 8.083, 7.176], [3.496, 6.216, 16.183], [10.352, 5.903, 9.44], [4.222, 6.594, 6.67], [9.46, 5.99, 11.841], [9.027, 3.877, 10.255], [10.227, 4.294, 7.327], [6.672, 10.283, 8.704], [4.062, 9.281, 11.322], [1.246, 6.539, 14.979], [5.058, 1.201, 6.324], [7.292, 3.035, 13.516], [3.952, 9.093, 5.926], [10.003, 10.42, 9.798], [4.401, 7.62, 5.39], [2.312, 8.982, 5.967], [0.42, 6.954, 7.104], [5.771, 8.899, 11.513], [8.428, 6.353, 7.602], [3.007, 4.091, 9.498], [5.656, 6.439, 7.413], [0.14, 0.23, 12.294], [4.059, 3.789, 8.265], [2.253, 4.018, 12.135], [3.097, 3.32, 10.907], [7.63, 3.419, 9.58], [4.502, 2.638, 5.874], [7.608, 0.792, 7.805], [0.862, 3.185, 7.802], [8.03, 2.126, 8.677], [6.466, 7.334, 11.172], [9.375, 9.979, 14.442], [10.098, 4.968, 10.766], [9.959, 5.845, 7.843], [2.048, 3.235, 6.701], [7.74, 7.504, 12.107], [10.395, 0.1, 8.238], [6.873, 7.109, 9.634], [1.39, 3.783, 9.228], [3.802, 5.15, 6.069], [4.178, 9.909, 9.862], [3.595, 10.176, 12.514], [8.996, 0.065, 7.376], [2.93, 5.503, 12.417], [2.323, 7.331, 15.909], [0.916, 9.347, 7.977], [6.759, 10.1, 12.349], [6.638, 3.126, 10.82], [9.918, 8.287, 11.449], [6.688, 1.162, 6.489], [3.297, 7.877, 11.254], [2.917, 7.122, 7.585], [9.836, 4.663, 14.639], [4.146, 1.224, 15.308], [1.531, 3.356, 20.03], [9.19, 7.558, 20.934], [6.799, 0.203, 24.673], [5.441, 5.729, 15.479], [6.623, 9.64, 13.869], [8.728, 5.98, 23.033], [8.77, 3.798, 17.377], [3.092, 3.228, 17.643], [9.993, 3.939, 22.291], [8.634, 7.514, 17.762], [0.03, 7.211, 18.486], [0.063, 3.971, 18.4], [6.527, 8.418, 20.832], [2.46, 1.507, 18.801], [5.42, 6.84, 20.048], [0.169, 2.316, 21.3], [5.326, 5.78, 23.542], [6.826, 5.754, 19.22], [5.629, 2.344, 21.916], [0.749, 2.067, 17.785], [3.639, 9.371, 23.501], [6.951, 10.169, 19.867], [10.309, 5.92, 21.685], [7.665, 7.558, 22.326], [3.4, 10.481, 20.438], [4.487, 3.931, 14.862], [7.636, 0.598, 18.097], [6.711, 4.781, 24.516], [9.509, 2.585, 19.68], [0.431, 7.481, 22.797], [5.559, 9.822, 23.482], [2.813, 8.79, 19.292], [2.608, 10.273, 17.958], [7.472, 2.646, 22.583], [6.197, 6.07, 21.804], [4.13, 2.456, 20.334], [0.998, 8.267, 19.98], [2.05, 2.443, 22.417], [10.16, 9.526, 17.599], [2.803, 0.515, 22.245], [6.124, 7.85, 23.653], [10.142, 5.732, 16.957], [7.822, 5.62, 17.556], [3.611, 7.793, 21.134], [6.444, 0.235, 21.865], [4.684, 4.067, 22.519], [3.954, 7.274, 18.623], [3.572, 6.511, 24.044], [2.931, 4.106, 21.352], [1.544, 5.476, 18.44], [9.8, 0.804, 18.512], [8.607, 9.237, 22.944], [9.951, 0.771, 22.388], [1.247, 0.539, 14.626], [8.963, 2.367, 24.622], [5.273, 4.544, 17.203], [1.899, 5.606, 22.01], [4.519, 1.257, 23.069], [8.533, 3.221, 15.128], [6.062, 1.005, 12.159], [8.241, 0.896, 23.503], [9.897, 5.517, 19.65], [10.236, 9.255, 21.614], [8.365, 4.022, 23.718], [8.887, 10.153, 20.114], [0.88, 0.697, 20.066], [6.757, 2.152, 16.362], [2.522, 7.639, 22.8], [1.517, 9.57, 22.549], [4.756, 2.634, 16.561], [3.452, 5.256, 18.092], [5.312, 6.295, 11.571], [6.1, 8.893, 18.409], [9.295, 7.336, 15.106], [6.758, 9.011, 16.063], [5.748, 7.477, 14.421], [4.094, 5.116, 20.013], [6.32, 1.807, 19.993], [1.624, 7.803, 17.299], [9.085, 7.276, 11.806], [7.691, 1.377, 16.97], [5.082, 1.932, 19.456], [4.72, 1.424, 18.276], [6.134, 6.967, 16.988], [8.95, 1.359, 16.438], [4.839, 3.158, 12.683], [8.979, 9.021, 16.105], [4.001, 3.387, 13.706], [7.292, 5.037, 15.581], [6.332, 8.623, 14.734], [6.306, 8.284, 17.242], [3.029, 10.406, 14.453]]}, "structure_after_r2SCAN": {"cell_angstrom": [10.5, 10.5, 30.0], "elements": "Si O O Si Si Si Si O O Si Si O Si O O O O O O Si O O Si O O O O Si O Si O Si O O O O O O Si O O O Si O Si O Si Si O Si O Si Si O O Si O O O O O O O Si O Si O O O O O O O O O O Hf O O O O O O Hf Hf O Hf Hf Hf Hf O Hf O O Hf Hf Hf O O O O O O Hf Hf O O O O O O O Hf O O Hf O O O O O Hf O Hf O O O O O O O Hf O Hf O Hf Hf O O O Hf O Hf Hf O O O O O O O O B B B O O O O Zr B O B B Zr", "tags": "111001111100101010001101100110101000101010111000011100101001101101110101111211211211111112111211211121221121112122111221211122121221121121112211111111111111111111111", "positions_angstrom": [[10.361, 5.916, 15.405], [3.334, 5.647, 9.85], [3.114, 8.476, 15.252], [3.596, 3.694, 6.718], [5.059, 10.08, 8.538], [6.384, 2.582, 12.364], [3.729, 6.3, 11.272], [9.722, 1.94, 13.942], [8.217, 10.116, 11.633], [10.436, 0.532, 13.882], [6.963, 6.134, 8.305], [6.933, 4.547, 8.596], [9.78, 9.858, 11.286], [4.485, 0.013, 5.327], [2.7, 3.204, 13.511], [4.47, 0.942, 7.841], [0.782, 4.199, 11.671], [0.477, 1.61, 7.985], [4.698, 9.013, 7.39], [1.615, 8.083, 7.176], [3.652, 6.081, 16.198], [10.37, 5.895, 9.434], [4.222, 6.594, 6.67], [9.529, 5.953, 11.846], [9.059, 3.872, 10.226], [10.227, 4.294, 7.327], [6.672, 10.283, 8.704], [4.124, 9.264, 11.346], [1.354, 6.472, 15.076], [5.058, 1.201, 6.324], [7.359, 2.995, 13.532], [3.952, 9.093, 5.926], [10.022, 10.412, 9.798], [4.401, 7.62, 5.39], [2.312, 8.982, 5.967], [0.42, 6.954, 7.104], [5.83, 8.875, 11.515], [8.428, 6.353, 7.602], [3.013, 4.085, 9.506], [5.656, 6.439, 7.413], [0.235, 0.133, 12.296], [4.059, 3.789, 8.265], [2.3, 3.991, 12.157], [3.123, 3.303, 10.903], [7.645, 3.418, 9.587], [4.502, 2.638, 5.874], [7.608, 0.792, 7.805], [0.862, 3.185, 7.802], [8.03, 2.126, 8.677], [6.501, 7.313, 11.175], [9.567, 9.808, 14.487], [10.148, 4.935, 10.762], [9.959, 5.845, 7.843], [2.048, 3.235, 6.701], [7.794, 7.447, 12.08], [10.395, 0.1, 8.238], [6.879, 7.114, 9.622], [1.39, 3.783, 9.228], [3.802, 5.15, 6.069], [4.212, 9.904, 9.881], [3.68, 10.116, 12.575], [8.996, 0.065, 7.376], [2.957, 5.488, 12.411], [2.472, 7.201, 16.007], [0.916, 9.347, 7.977], [6.834, 10.061, 12.386], [6.683, 3.105, 10.837], [9.965, 8.239, 11.404], [6.688, 1.162, 6.489], [3.356, 7.865, 11.243], [2.917, 7.122, 7.585], [10.002, 4.528, 14.708], [4.332, 1.118, 15.284], [1.774, 3.127, 20.066], [9.456, 7.313, 20.96], [7.055, -0.044, 24.704], [5.592, 5.608, 15.475], [6.717, 9.552, 13.884], [8.985, 5.733, 23.063], [8.933, 3.658, 17.381], [3.327, 3.026, 17.657], [10.249, 3.692, 22.322], [8.794, 7.403, 17.866], [0.181, 7.014, 18.604], [0.23, 3.758, 18.427], [6.797, 8.17, 20.834], [2.706, 1.337, 18.831], [5.619, 6.611, 20.114], [0.427, 2.083, 21.338], [5.583, 5.533, 23.573], [7.027, 5.552, 19.228], [5.885, 2.098, 21.944], [0.978, 1.891, 17.815], [3.896, 9.124, 23.531], [7.202, 9.926, 19.892], [10.571, 5.667, 21.746], [7.922, 7.311, 22.357], [3.643, 10.243, 20.466], [4.598, 3.814, 14.88], [7.881, 0.34, 18.086], [6.967, 4.534, 24.547], [9.73, 2.366, 19.713], [0.687, 7.234, 22.827], [5.815, 9.575, 23.513], [3.034, 8.586, 19.278], [2.838, 10.103, 17.975], [7.729, 2.399, 22.614], [6.437, 5.832, 21.827], [4.387, 2.229, 20.355], [1.231, 8.093, 20.015], [2.307, 2.196, 22.448], [10.406, 9.363, 17.559], [3.059, 0.268, 22.276], [6.381, 7.603, 23.683], [10.26, 5.629, 17.028], [7.974, 5.494, 17.553], [3.856, 7.551, 21.151], [6.7, -0.012, 21.896], [4.941, 3.82, 22.55], [4.186, 7.055, 18.644], [3.829, 6.264, 24.075], [3.188, 3.858, 21.394], [1.724, 5.214, 18.396], [10.052, 0.6, 18.555], [8.864, 8.99, 22.974], [10.208, 0.524, 22.418], [1.385, 0.536, 14.602], [9.22, 2.12, 24.653], [5.46, 4.405, 17.188], [2.156, 5.359, 22.041], [4.776, 1.01, 23.1], [8.66, 3.106, 15.172], [6.138, 0.962, 12.184], [8.497, 0.648, 23.534], [10.152, 5.287, 19.718], [10.494, 9.015, 21.664], [8.621, 3.775, 23.748], [9.136, 9.916, 20.132], [1.116, 0.492, 20.072], [6.969, 1.958, 16.406], [2.779, 7.391, 22.831], [1.774, 9.323, 22.579], [4.969, 2.49, 16.574], [3.638, 5.073, 18.113], [5.348, 6.267, 11.554], [6.226, 8.751, 18.421], [9.36, 7.179, 15.179], [6.876, 8.898, 16.078], [5.853, 7.387, 14.439], [4.287, 4.889, 20.02], [6.57, 1.547, 20.014], [1.844, 7.608, 17.451], [9.141, 7.233, 11.786], [7.926, 1.192, 17.001], [5.336, 1.703, 19.472], [4.964, 1.25, 18.273], [6.317, 6.828, 16.983], [9.185, 1.228, 16.479], [4.889, 3.102, 12.672], [9.122, 8.889, 16.177], [4.076, 3.323, 13.723], [7.431, 4.889, 15.567], [6.446, 8.528, 14.76], [6.43, 8.152, 17.252], [3.144, 10.308, 14.54]]}, "run_times": ["melt and quench of 2 cells with the learned potential PET-MAD, 64 runs (165 atoms): 2,003 to 8,393 s each on 4 vCPUs (AMD EPYC, Intel Xeon).", "r²SCAN relaxation, 128 runs (165 atoms): 113 to 844 s each on 16 vCPUs (AMD EPYC, Intel Xeon).", "HSE06 single point, 4 runs (165 atoms): 447 to 680 s each on 16 vCPUs (AMD EPYC, Intel Xeon)."]}